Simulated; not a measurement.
{"material": "amorphous SiO₂/largely crystalline HfO₂ with an oxide layer of 75% Mo and 25% Pb", "family": "dipole layers between amorphous silica and largely crystalline hafnia", "design": {"dopant": "Mo", "codopant": "Pb", "share": 25}, "added_cations_1e14_per_cm2": {"Mo": 5.44, "Pb": 1.81}, "method": "Learned potentials made this structure. NEP89 quenched the two films, and PET-MAD relaxed them, and then, with every mass set to 25 u, melted the middle of the stack at 5000 K, held it at 3200 K for 4.5 ps, cooled it to 1400 K in 9 ps and then to 100 K, and relaxed it. r²SCAN at 500 eV (PAW, Γ point, dipole correction) then relaxed it for up to 12 steps, towards 0.12 eV/Å. Atoms tagged 0 stayed where the potentials put them, and those tagged 2 moved as one body. The undoped stacks' and crystalline oxides' values were calculated beforehand in the DFT code, with the same PAW files. A threshold shift is the vacuum step of a blank, which is the same stack with a layer of HfO₂, less this stack's.", "check_against_measurements": "This method missed its check: for six elements, differences between mean shifts were 0.32 V off, where 0.25 was allowed and predicting no change gives 0.44. That supports a large change's direction, and not its size. The other quantities are unchecked. No measured shift was compared for Mo. No measured shift was compared for Pb.", "limits": "There is no silicon channel, gate metal or fixed charge, and the layer was put at the interface by hand. The potentials have no explicit long-range electrostatics. PET-MAD's energies favour large dipoles more than r²SCAN's do, so it probably exaggerates differences between layers. The slab's free faces can set its gap. The melt's height is fixed by an assumed volume for each oxide, which the added thickness mostly repeats.", "note": "This is one small glass. Its step scatters from glass to glass by 0.6 to 1.2 V, depending on the layer, so only the mean of many is a prediction. A state's shares are as the DFT code divides it among the atoms, and another division would give other shares.", "zero_of_the_shifts": "The blank only adds HfO₂ to HfO₂, which should shift nothing, yet its vacuum step lies 0.26 ± 0.05 V from that of the stack with no layer, for an unknown cause. So the zero of these shifts is unsure by about that much, and those from the blank were mostly more negative than the measured ones.", "threshold_shift_of_all_cells_V": {"mean": -0.467, "standard_error": 0.072, "cells": 124, "mean_from_the_stack_with_no_layer": -0.209}, "r2SCAN": {"vacuum_step_hafnia_less_silica_eV": -0.912, "slab_gap_eV": 2.562, "highest_filled_state_shares": {"O": 0.95, "Si": 0.0, "Hf": 0.05, "Mo": 0.0, "Pb": 0.0}, "lowest_empty_state_shares": {"O": 0.36, "Si": 0.01, "Hf": 0.02, "Mo": 0.6, "Pb": 0.01}, "threshold_shift_V": -1.474, "largest_force_left_eV_per_angstrom": 0.088, "dopants": {"Mo": {"effective_coordination_number": 4.02, "oxygen_bond_angstrom": 1.795, "share_of_its_oxygens_on_Si": 0.24, "share_of_its_oxygens_on_Hf": 0.36}, "Pb": {"effective_coordination_number": 3.4, "oxygen_bond_angstrom": 2.335, "share_of_its_oxygens_on_Si": 0.25, "share_of_its_oxygens_on_Hf": 0.38}}, "Si_O_Si_bridges": 44, "oxygens_on_one_Si": 8, "O_O_bonds": 0}, "structure_from_the_learned_potentials": {"cell_angstrom": [10.5, 10.5, 31.0], "elements": "O Si Si Si O O O Si O O O Si Si O Si O Si Si Si O Si O O Si O O O Si Si O O O O O Si O O Si O O Si O O O O Si O O Si O O O O Si O Si O O O Si Si O O Si O O O O O O O O Hf O O Hf O O O O Hf O O Hf Hf O Hf O O O Hf O Hf O O O O O Hf O Hf O O O Hf O O Hf O O Hf Hf O O Hf O O O O Hf Hf O O O O Hf O Hf O O Hf O O O Hf O O O Hf O Hf O O Hf Mo Mo O O O Mo O O Mo O O O O O O O O O O O Mo O Mo O O Pb O Pb", "tags": "1110001111100100011011100101100111000101100000110010101100000111001000012121221112122112221111122121211122121111212222112211112222121122222211211111111111111111111111111111", "positions_angstrom": [[1.61, 4.438, 14.092], [2.926, 3.528, 14.125], [6.763, 6.931, 9.26], [1.159, 3.825, 6.177], [6.919, 7.622, 6.193], [6.469, 1.469, 6.414], [9.892, 4.438, 10.185], [8.259, 4.506, 10.442], [2.613, 2.107, 14.861], [9.97, 4.494, 15.734], [6.192, 10.161, 13.157], [8.874, 3.632, 6.502], [10.361, 4.846, 8.678], [5.53, 2.005, 11.916], [3.841, 4.795, 5.981], [1.033, 4.197, 7.764], [7.846, 0.888, 7.092], [8.257, 1.451, 10.019], [3.882, 10.21, 10.378], [4.77, 3.497, 5.582], [10.005, 7.635, 13.1], [0.852, 8.018, 12.264], [9.703, 8.624, 14.326], [8.081, 8.376, 7.077], [1.217, 0.791, 8.414], [7.768, 5.14, 11.873], [1.856, 8.238, 7.595], [6.225, 0.539, 11.794], [0.347, 0.069, 9.557], [8.982, 2.022, 6.796], [10.392, 9.069, 9.046], [1.381, 10.42, 16.34], [5.464, 10.174, 10.665], [8.74, 7.582, 12.057], [2.26, 1.358, 7.311], [3.602, 4.779, 7.58], [3.718, 9.927, 8.804], [0.455, 5.295, 14.808], [2.317, 4.683, 5.389], [7.77, 2.988, 10.177], [4.092, 2.552, 11.354], [7.567, 8.204, 8.636], [1.594, 2.268, 6.162], [10.159, 4.002, 5.551], [4.715, 6.122, 5.659], [6.066, 3.047, 6.465], [6.484, 7.073, 13.36], [7.749, 0.684, 11.343], [0.318, 7.854, 8.07], [0.245, 6.421, 8.844], [1.014, 10.331, 10.988], [8.157, 9.908, 6.535], [3.18, 9.091, 11.339], [4.162, 3.597, 8.522], [9.832, 1.268, 9.924], [7.365, 6.73, 12.023], [7.372, 3.883, 5.941], [3.384, 2.216, 8.123], [7.768, 0.681, 8.677], [3.17, 9.232, 7.428], [5.41, 7.195, 6.669], [4.16, 3.668, 10.145], [7.591, 5.567, 9.419], [1.723, 9.347, 12.034], [5.585, 6.609, 8.184], [2.811, 0.039, 6.535], [3.362, 1.209, 10.791], [9.612, 7.793, 6.949], [8.996, 4.578, 7.825], [4.389, 8.449, 6.737], [5.712, 3.369, 8.037], [6.398, 7.261, 10.808], [4.322, 10.487, 25.183], [7.499, 10.309, 19.879], [5.795, 10.488, 23.798], [3.374, 10.499, 21.433], [3.03, 8.745, 25.555], [8.315, 6.986, 23.604], [7.196, 1.582, 18.197], [7.207, 8.799, 21.949], [0.738, 1.787, 20.231], [8.318, 3.487, 23.605], [9.945, 10.41, 19.752], [4.323, 3.488, 25.185], [6.907, 5.24, 24.089], [4.472, 5.281, 21.677], [0.671, 5.215, 20.331], [5.79, 6.989, 23.796], [0.224, 1.737, 25.606], [0.223, 8.739, 25.608], [5.936, 1.817, 20.218], [10.039, 6.953, 20.03], [8.596, 3.513, 21.496], [7.175, 1.694, 21.86], [1.955, 5.263, 21.933], [3.069, 10.489, 23.597], [5.47, 8.736, 25.611], [1.941, 8.676, 21.859], [9.574, 3.487, 25.186], [7.232, 6.969, 20.085], [1.656, 5.242, 24.084], [1.918, 1.743, 21.931], [1.226, 6.477, 15.764], [6.852, 8.978, 15.557], [1.66, 1.74, 24.082], [0.539, 6.991, 23.793], [4.243, 8.749, 14.563], [6.91, 1.738, 24.091], [4.471, 8.717, 21.669], [9.733, 1.692, 21.612], [5.979, 8.729, 20.26], [8.623, 6.974, 21.51], [5.794, 3.489, 23.799], [7.195, 5.215, 21.967], [1.659, 8.74, 24.081], [0.544, 10.49, 23.792], [0.221, 5.239, 25.608], [5.468, 5.239, 25.611], [4.083, 4.277, 14.98], [3.358, 3.482, 21.473], [9.572, 6.988, 25.185], [8.321, 10.482, 23.605], [4.453, 1.738, 21.715], [9.784, 8.766, 21.687], [1.978, 3.441, 20.001], [8.658, 10.425, 21.556], [3.067, 3.49, 23.601], [9.577, 10.486, 25.185], [8.281, 5.24, 25.559], [8.284, 1.74, 25.56], [0.736, 8.668, 20.159], [3.027, 5.244, 25.555], [1.938, 0.03, 19.991], [7.275, 3.578, 19.991], [6.908, 8.738, 24.089], [3.063, 6.998, 23.599], [0.542, 3.49, 23.793], [3.031, 1.741, 25.554], [4.32, 6.99, 25.184], [5.471, 1.738, 25.611], [3.344, 6.993, 21.452], [3.37, 5.653, 17.463], [8.281, 8.738, 25.561], [5.962, 5.228, 20.262], [5.07, 4.281, 16.604], [8.643, 0.564, 18.363], [9.926, 1.79, 18.101], [6.026, 8.469, 18.126], [3.334, 8.077, 17.53], [5.878, 8.657, 14.184], [4.8, 3.47, 19.984], [5.39, 6.786, 16.012], [1.77, 6.688, 17.502], [4.731, 7.02, 19.804], [10.314, 1.359, 14.63], [4.919, 0.027, 19.962], [2.063, 6.938, 19.871], [0.764, 5.39, 18.18], [0.805, 8.14, 18.001], [1.903, 10.109, 13.45], [8.766, 9.948, 17.063], [9.995, 3.562, 19.962], [9.719, 5.225, 21.813], [10.181, 6.118, 13.657], [4.892, 7.188, 17.638], [4.566, 2.871, 17.36], [1.355, 0.716, 14.852], [6.661, 3.924, 16.058], [3.339, 3.255, 12.584], [8.9, 7.866, 16.181], [5.782, 5.393, 18.11], [8.823, 3.941, 17.507]]}, "structure_after_r2SCAN": {"cell_angstrom": [10.5, 10.5, 31.0], "elements": "O Si Si Si O O O Si O O O Si Si O Si O Si Si Si O Si O O Si O O O Si Si O O O O O Si O O Si O O Si O O O O Si O O Si O O O O Si O Si O O O Si Si O O Si O O O O O O O O Hf O O Hf O O O O Hf O O Hf Hf O Hf O O O Hf O Hf O O O O O Hf O Hf O O O Hf O O Hf O O Hf Hf O O Hf O O O O Hf Hf O O O O Hf O Hf O O Hf O O O Hf O O O Hf O Hf O O Hf Mo Mo O O O Mo O O Mo O O O O O O O O O O O Mo O Mo O O Pb O Pb", "tags": "1110001111100100011011100101100111000101100000110010101100000111001000012121221112122112221111122121211122121111212222112211112222121122222211211111111111111111111111111111", "positions_angstrom": [[1.875, 4.54, 14.195], [3.101, 3.511, 14.159], [6.775, 6.92, 9.258], [1.159, 3.825, 6.177], [6.919, 7.622, 6.193], [6.469, 1.469, 6.414], [9.892, 4.426, 10.179], [8.259, 4.474, 10.431], [2.679, 2.112, 14.89], [10.164, 4.279, 15.72], [6.205, 10.147, 13.207], [8.874, 3.632, 6.502], [10.361, 4.846, 8.678], [5.559, 1.969, 11.901], [3.841, 4.795, 5.981], [1.033, 4.197, 7.764], [7.846, 0.888, 7.092], [8.265, 1.422, 10.029], [3.895, 10.184, 10.382], [4.77, 3.497, 5.582], [10.061, 7.555, 13.166], [0.872, 7.996, 12.301], [9.73, 8.544, 14.383], [8.081, 8.376, 7.077], [1.217, 0.791, 8.414], [7.767, 5.084, 11.866], [1.856, 8.238, 7.595], [6.245, 0.496, 11.817], [0.359, 0.062, 9.564], [8.982, 2.022, 6.796], [10.392, 9.069, 9.046], [1.447, 10.405, 16.342], [5.473, 10.125, 10.697], [8.79, 7.482, 12.128], [2.26, 1.358, 7.311], [3.602, 4.779, 7.58], [3.718, 9.927, 8.804], [0.598, 5.229, 14.882], [2.317, 4.683, 5.389], [7.778, 2.958, 10.169], [4.12, 2.524, 11.35], [7.567, 8.204, 8.636], [1.594, 2.268, 6.162], [10.159, 4.002, 5.551], [4.715, 6.122, 5.659], [6.066, 3.047, 6.465], [6.49, 6.994, 13.352], [7.766, 0.638, 11.348], [0.318, 7.854, 8.07], [0.245, 6.421, 8.844], [1.018, 10.306, 10.997], [8.157, 9.908, 6.535], [3.177, 9.055, 11.318], [4.162, 3.597, 8.522], [9.84, 1.255, 9.934], [7.397, 6.672, 12.03], [7.372, 3.883, 5.941], [3.384, 2.216, 8.123], [7.768, 0.681, 8.677], [3.17, 9.232, 7.428], [5.41, 7.195, 6.669], [4.17, 3.648, 10.146], [7.586, 5.544, 9.415], [1.737, 9.322, 12.041], [5.585, 6.609, 8.184], [2.811, 0.039, 6.535], [3.383, 1.182, 10.792], [9.612, 7.793, 6.949], [8.996, 4.578, 7.825], [4.389, 8.449, 6.737], [5.712, 3.369, 8.037], [6.453, 7.252, 10.818], [4.328, 10.286, 25.291], [7.486, 10.074, 19.954], [5.8, 10.288, 23.906], [3.368, 10.302, 21.539], [3.035, 8.544, 25.663], [8.32, 6.786, 23.711], [7.181, 1.39, 18.331], [7.185, 8.603, 22.045], [0.714, 1.598, 20.352], [8.323, 3.287, 23.712], [9.903, 10.24, 19.856], [4.328, 3.287, 25.293], [6.912, 5.04, 24.197], [4.462, 5.096, 21.742], [0.622, 5.031, 20.46], [5.795, 6.788, 23.903], [0.229, 1.536, 25.714], [0.228, 8.538, 25.716], [5.912, 1.629, 20.312], [9.99, 6.77, 20.175], [8.572, 3.317, 21.606], [7.164, 1.485, 21.952], [1.946, 5.079, 22.035], [3.074, 10.288, 23.705], [5.476, 8.536, 25.719], [1.94, 8.477, 21.975], [9.58, 3.287, 25.294], [7.182, 6.772, 20.191], [1.661, 5.041, 24.192], [1.92, 1.557, 22.035], [1.199, 6.41, 15.938], [6.8, 8.724, 15.606], [1.665, 1.539, 24.19], [0.544, 6.79, 23.901], [4.27, 8.537, 14.54], [6.915, 1.537, 24.199], [4.468, 8.503, 21.75], [9.726, 1.492, 21.735], [5.964, 8.535, 20.337], [8.579, 6.783, 21.623], [5.8, 3.288, 23.906], [7.18, 5.017, 22.06], [1.664, 8.54, 24.189], [0.549, 10.289, 23.9], [0.226, 5.038, 25.716], [5.473, 5.038, 25.719], [4.384, 4.14, 14.907], [3.341, 3.292, 21.564], [9.578, 6.788, 25.293], [8.326, 10.281, 23.713], [4.446, 1.547, 21.813], [9.76, 8.591, 21.814], [1.944, 3.258, 20.11], [8.623, 10.236, 21.661], [3.072, 3.29, 23.709], [9.583, 10.285, 25.292], [8.286, 5.04, 25.667], [8.289, 1.54, 25.668], [0.692, 8.499, 20.294], [3.032, 5.043, 25.662], [1.908, -0.166, 20.124], [7.25, 3.379, 20.098], [6.913, 8.538, 24.196], [3.068, 6.797, 23.707], [0.547, 3.29, 23.901], [3.036, 1.54, 25.662], [4.325, 6.789, 25.292], [5.476, 1.537, 25.719], [3.315, 6.796, 21.553], [3.216, 5.55, 17.827], [8.286, 8.537, 25.669], [5.947, 5.01, 20.328], [5.409, 4.224, 16.523], [8.63, 0.392, 18.453], [9.938, 1.603, 18.197], [5.971, 8.254, 18.189], [3.275, 7.958, 17.586], [5.904, 8.578, 14.161], [4.76, 3.26, 20.054], [5.195, 6.391, 16.158], [1.692, 6.548, 17.71], [4.674, 6.831, 19.848], [10.389, 1.316, 14.616], [4.893, -0.167, 20.058], [2.002, 6.762, 19.976], [0.592, 5.254, 18.298], [0.735, 8.044, 18.179], [1.965, 10.099, 13.44], [8.719, 9.821, 17.105], [9.968, 3.369, 20.09], [9.7, 5.03, 21.939], [10.303, 6.051, 13.735], [4.775, 7.009, 17.774], [4.816, 2.832, 17.258], [1.439, 0.705, 14.858], [7.008, 3.85, 16.023], [3.38, 3.208, 12.591], [9.013, 7.762, 16.263], [5.806, 5.207, 18.188], [9.064, 3.805, 17.548]]}, "run_times": ["melt and quench of 2 cells with the learned potential PET-MAD, 64 runs (172 atoms): 2,298 to 9,386 s each on 4 vCPUs (AMD EPYC, Intel Xeon).", "r²SCAN relaxation, 128 runs (172 atoms): 112 to 1,208 s each on 16 vCPUs (AMD EPYC, Intel Xeon).", "HSE06 single point, 4 runs (172 atoms): 526 to 946 s each on 16 vCPUs (AMD EPYC, Intel Xeon)."]}